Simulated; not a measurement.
{"formula": "Y4SbTe3", "space_group": "Cmmm", "property": "optical response and colour of a metal", "method": {"name": "r²SCAN+rVV10", "program": "dft", "known_error": "In our tests on 21 metals, its reflectance near 633 nm missed the measured one by 4 percentage points in the median, but by 19 to 28 in copper, TiN and AuAl₂, and in an earlier test by 38 in VN."}, "notes": ["The spectrum is that of independent particles, without local fields or spin–orbit coupling. The free electrons' damping isn't calculated, but taken as 0.1 eV. The transitions between bands are smeared by 0.1 eV, and their lifetimes, which would smooth peaks and dips, are left out.", "A reflectance is a flat surface's at normal incidence, and the colour is that of its mirror reflection in daylight. They and ε are means over polarisations. The film is free-standing and has that mean ε, and the sunlight is AM1.5G. The sphere is far smaller than the wavelength, and a value for a range is a mean over photon energy. The dip is the lowest clear local minimum from 390 to 750 nm, and its place is only rough.", "The lowest plasmon is taken as the first energy at which ε₁ rises through zero with an ε₂ under 2, or under 5 if that zero is sharp. The strongest peak of energy loss can lie far higher."], "structure": {"cell": {"a": 8.694, "b": 12.319, "c": 4.351}, "sites": [["Y", "4g", 0.2591, 0, 0], ["Y", "4j", 0, 0.2555, 0.5], ["Sb", "2c", 0.5, 0, 0.5], ["Te", "2d", 0, 0, 0.5], ["Te", "4e", 0.25, 0.25, 0]], "relaxed_in": "r²SCAN+rVV10", "starting_structure": "a calculated one from the Alexandria database"}, "values": {"unscreened_plasma_energy_of_free_electrons_eV": 4.55, "least_unscreened_plasma_energy_over_polarisations_eV": 4.35, "polarisation_of_plasmon_and_onset": "none, as they are those of the mean ε", "lowest_plasmon_eV": 1.74, "interband_onset_eV": null, "width_of_clear_window_above_plasmon_eV": 0.0, "reflectance_percent": {"450 nm": 25, "550 nm": 18, "633 nm": 14, "650 nm": 14}, "permittivity_at_633_nm": {"ε1": 2.2, "ε2": 2.7}, "dip_in_reflectance": {"wavelength_nm": 660, "reflectance_percent": 14}, "interband_ε2": {"0.5 eV": 20, "0.75 eV": 4.5, "1 eV": 2.1, "1.25 eV": 1.6, "1.5 eV": 1.5, "2 eV": 2.6, "3 eV": 5.8, "5 eV": 9.5}, "colour_CIELAB": {"L*": 50, "a*": -2, "b*": -12, "C*": 12}, "sunlight_absorbed_by_an_opaque_piece_percent": 51, "daylight_through_a_10_nm_film_percent": 69, "width_of_hyperbolic_range_eV": 0.0, "absorption_of_a_small_sphere_in_water_um2_per_um3": {"400 to 700 nm": 14, "700 to 1350 nm": 25}, "mean_interband_ε2_from_800_to_2500_nm": 3.9}, "ground_state": {"method": "r²SCAN+rVV10", "program": "dft", "energy_above_hull_meV_per_atom": 10, "magnetic_order": "none"}, "notes_on_the_results": {"notes": ["The free electrons' plasma energy is 4.55 eV (4.3 along a, 4.5 along b and 4.8 along c). With the transitions between bands, the lowest plasmon lies at 1.74 eV, where the mean ε₁ rises through zero and ε₂, with the free electrons' part, is 2.2. With such a loss a zero counts only if its width is under a fifth of its energy, and this one's width is 0.35 eV. By axis, the lowest plasmons are: none under 8 eV (a zero at 1.75 eV is too damped) along a, 1.73 eV along b and none under 8 eV (a zero at 1.75 eV is too damped) along c.", "Up to 8 eV, the mean ε₂ of the transitions between bands has a local peak of 9.9 at 5.2 eV. It is already over 1 at 0.3 eV, the lowest energy that is looked at, so no onset is given. It is over 1 at the plasmon, so no clear window, in which it would stay under 1, opens there.", "Between 0.5 and 5 eV, a small sphere of it in water absorbs with its most prominent peak at 1.52 eV, where its cross-section for each volume is 77 μm² per μm³ and ε is −3.5 + 2.0i. The sphere's plasmon needs ε₁ near −3.5 and a small ε₂.", "From 5.67 eV to 5.80 eV, ε₁ is negative for one polarisation and positive for another. But to count as hyperbolic it has to be larger in size than ε₂ in both, and no such range is 0.05 eV wide. Within that stretch it comes nearest at 5.71 eV, where ε is 0.17 + 8.9i along a, −0.08 + 8.6i along b and −0.20 + 9.1i along c."]}, "run_times": {"this_property": ["r²SCAN+rVV10 single point with independent-particle optics (8 atoms, 250 k-points, 140 bands, k·p interpolation between the k-points): 2.1 min on 4 vCPUs (Intel Xeon)."]}}